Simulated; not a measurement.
{"formula": "Ti3TaN4", "space_group": "Pm-3m", "property": "optical response and colour of a metal", "method": {"name": "r²SCAN", "program": "dft", "known_error": "In our tests on 21 metals, its reflectance near 633 nm missed the measured one by 4 percentage points in the median, but by 19 to 28 in copper, TiN and AuAl₂, and in an earlier test by 38 in VN."}, "notes": ["The spectrum is that of independent particles, without local fields or spin–orbit coupling. The free electrons' damping isn't calculated, but taken as 0.1 eV. The transitions between bands are smeared by 0.1 eV, and their lifetimes, which would smooth peaks and dips, are left out.", "A reflectance is a flat surface's at normal incidence, and the colour is that of its mirror reflection in daylight. They and ε are means over polarisations. The film is free-standing and has that mean ε, and the sunlight is AM1.5G. The sphere is far smaller than the wavelength, and a value for a range is a mean over photon energy.", "The lowest plasmon is taken as the first energy at which ε₁ rises through zero with an ε₂ under 2, or under 5 if that zero is sharp. The strongest peak of energy loss can lie far higher. Over 8 eV ε₁ often grazes zero, so the plasmon can be many eV wide, and another zero could have counted. Its energy hasn't been tested against measurement."], "structure": {"cell": {"a": 4.28}, "sites": [["Ti", "3c", 0, 0.5, 0.5], ["Ta", "1a", 0, 0, 0], ["N", "1b", 0.5, 0.5, 0.5], ["N", "3d", 0.5, 0, 0]], "relaxed_in": "r²SCAN", "starting_structure": "an ordered model of a disordered alloy, made by putting other elements into a structure from the Materials Project or the Crystallography Open Database and relaxing it with the learned potential PET-OMat"}, "values": {"unscreened_plasma_energy_of_free_electrons_eV": 8.58, "lowest_plasmon_eV": 16.13, "interband_onset_eV": null, "reflectance_percent": {"450 nm": 56, "550 nm": 82, "633 nm": 91, "650 nm": 92}, "permittivity_at_633_nm": {"ε1": -14, "ε2": 2.6}, "interband_ε2": {"0.5 eV": 35, "0.75 eV": 11, "1 eV": 6.0, "1.25 eV": 4.6, "1.5 eV": 3.8, "2 eV": 1.6, "3 eV": 2.3, "5 eV": 5.4}, "plasmonic_quality_−ε1/ε2_at_633_nm": 5.4, "colour_CIELAB": {"L*": 93, "a*": -1, "b*": 21, "C*": 21}, "sunlight_absorbed_by_an_opaque_piece_percent": 17, "daylight_through_a_10_nm_film_percent": 60, "absorption_of_a_small_sphere_in_water_um2_per_um3": {"400 to 700 nm": 50, "700 to 1350 nm": 0.97}, "mean_interband_ε2_from_800_to_2500_nm": 9.8}, "ground_state": {"method": "r²SCAN", "program": "dft", "energy_above_hull_meV_per_atom": 64, "magnetic_order": "none"}, "notes_on_the_results": {"notes": ["The mean ε₁ first rises through zero at 3.16 eV, but with an ε₂ of 2.6 that is too damped to count as a plasmon. With such a loss a zero counts only if its width is under a fifth of its energy, and this one's width is 0.74 eV. The lowest zero that is sharp, or has little loss, is the plasmon at 16.13 eV.", "Up to 8 eV, the mean ε₂ of the transitions between bands has a local peak of 9.3 at 7.2 eV. It is already over 1 at 0.3 eV, the lowest energy that is looked at, so no onset is given. A clear window, in which it stays under 1 just above the plasmon, is looked for only where the plasmon lies under 5 eV.", "Between 0.5 and 5 eV, a small sphere of it in water absorbs with its most prominent peak at 2.72 eV, where its cross-section for each volume is 112 μm² per μm³ and ε is −3.3 + 2.6i. The sphere's plasmon needs ε₁ near −3.5 and a small ε₂."]}, "run_times": {"this_property": ["r²SCAN single point with independent-particle optics (8 atoms, 686 k-points, 48 empty bands): 3.8 min on 4 vCPUs (AMD EPYC)."]}}